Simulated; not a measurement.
{"formula": "V3CrGa2C2", "space_group": "P3m1", "property": "magnetic ground state among collinear orders", "method": {"name": "r²SCAN", "program": "dft", "known_error": "On metals of V to Ni other than oxides and halides in our tests, it told rightly whether a magnet has a net moment or is an antiferromagnet in 82 of 96, made strong magnets' net moments 14% too large on average, and gave moments to 13 of 22 that have no magnetic order. Its competing phases and elements may have used any of our builds. Put on one zero, their energies agreed within 0.13 meV per atom in nine of ten, but about one magnetic run in fifty ended in another state."}, "notes": ["The moments are spins alone, and a site's is that within a sphere whose radius is about 0.4 of its atom's shortest bond.", "A label such as V3 counts that element's sites, in the structure's order.", "r²SCAN puts the magnetic metals Cr, Fe and Co too low in energy beside many of their compounds, so one that has been made can seem unstable, most of all where that element is among its competing phases.", "Plain r²SCAN's moments in the antiferromagnetic metals that we tested were about right where the measured ones are large, but 1 to 2 μB too high where those are about 2 μB or less. Plain r²SCAN also gives moments, small or large, to many metals that have no magnetic order."], "caution": "Some of these results are doubtful; see the notes after them.", "structure": {"cell": {"a": 2.91, "c": 12.779}, "sites": [["V", "1a", 0, 0, 0], ["V", "1a", 0, 0, 0.3288], ["V", "1b", "1/3", "2/3", 0.5013], ["Cr", "1b", "1/3", "2/3", 0.8296], ["Ga", "1a", 0, 0, 0.6664], ["Ga", "1b", "1/3", "2/3", 0.1642], ["C", "1c", "2/3", "1/3", 0.4152], ["C", "1c", "2/3", "1/3", 0.9133]], "relaxed_in": "r²SCAN", "starting_structure": "a calculated one from the Open Quantum Materials Database"}, "values": {"magnetic_order": "antiferromagnetic", "kind_of_order_is_decided_in_this_method": true, "net_moment_μB_per_formula_unit": 0.0, "site_moments_μB": {"V3": [0.23, -0.23], "Cr": [1.56, -1.56], "C2": [0.04, -0.04]}, "list_of_orders": [{"order": "the ground state's order (spins opposed in 2/3 of the Cr–Cr pairs at 2.93 Å and half at 12.73 Å)", "energy_meV_per_magnetic_atom": -46}, {"order": "spins opposed in 2/3 of the Cr–Cr pairs at 2.93 Å and all at 12.73 Å", "energy_meV_per_magnetic_atom": -46}, {"order": "spins opposed in 2/3 of the Cr–Cr pairs at 2.93 Å and none at 12.73 Å", "energy_meV_per_magnetic_atom": -46}, {"order": "spins opposed in 1/3 of the Cr–Cr pairs at 2.93 Å and half at 12.73 Å", "energy_meV_per_magnetic_atom": -43}, {"order": "parallel spins on Cr with V1 opposed", "energy_meV_per_magnetic_atom": 0}]}, "ground_state": {"method": "r²SCAN", "program": "dft", "energy_above_hull_meV_per_atom": 27}, "notes_on_the_results": {"notes": ["By their coarse meshes of k-points, the list's energies can be several meV off.", "Spins are opposed in 2/3 of the Cr–Cr pairs at 2.91 Å.", "This is the lowest state found from 14 collinear starts. The list's distances and energies, per Cr, are from rougher runs with fewer k-points, on the structure relaxed from parallel spins. With the two compared states relaxed and with the full k-points, this state lies 83 meV per Cr below the state whose large Cr spins are parallel. The list leaves out further states, from −42 up.", "By our own fit to the orders' energies, the couplings compete. So a non-collinear order, which this search leaves out, is likely to be lower.", "In its magnetic order, a distortion shifts atoms by up to 0.01 Å, which is averaged out in the structure that is given."]}}